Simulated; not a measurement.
{"formula": "MgAl2O4", "space_group": "Fd-3m", "property": "a dopant's or impurity's charge states, levels and formation energy", "of": {"defect": "interstitial F"}, "series": ["Guests between the atoms in MgAl2O4 (Fd-3m)", "F between the atoms in different crystals"], "results": {"r²SCAN": {"method": {"name": "r²SCAN supercell at one k-point, searched from several starting structures in PBEsol, corrected for its size, and set against HSE06's band edges, with the energies of the states that are stable or nearly so from a larger supercell of 182 atoms", "program": "VASP 6.6.1 for the supercells and the alignment of the band edges, and our DFT code for the host's permittivities, gap in HSE06 and competing phases, with our own scripts for the search, the relaxations and the size correction", "known_error": "As it's run here, against 10 measured levels of interstitials (all in Si or Ge), this method was 0.08 eV off on average, or 7% of the gap (18% at worst), where guessing mid-gap is 27% off. Any that it didn't find in the gap (2) count as at its edge. That passed our mark. The tests of the method as it's run here weren't blind: the calculation, and our rules for which values count, were refined after results on those cases had been seen, though nothing was fitted to them. Formation energies were checked only for 8 interstitial 3d metals in Si, and were 0.43 eV (16%) from measured ones on average, and mostly too low.", "formation_energies": "They are VASP's, all raised by 0.04 eV, which is our DFT code's difference from it on single points at a charge of −1, each with its own elements. That is because VASP's PAW files here are lighter. At a charge of +2 the shifted energy still lies about 0.11 eV above our DFT code's."}, "values": {"host_band_gap_in_HSE06_eV": 7.18, "stable_charges": [1, -1], "further_charges_may_be_stable": true, "transition_levels": [{"charges": "+1/-1", "above_valence_band_eV": 2.71, "below_conduction_band_eV": 4.47}], "formation_energy_with_fermi_level_at_valence_band_top_eV": {"+1": 1.63, "0": 4.57, "-1": 7.05}, "formation_energy_with_fermi_level_in_mid_gap_eV": 3.46, "growth_for_these_energies": {"favours_the_defect": "most", "chemical_potentials_from_elements_at_0_K_eV": {"F": -3.19}, "in_equilibrium_with": ["O₂ gas at 1000 K and 1 bar", "solid Al₂O₃ from the Materials Project", "solid MgF₂ from the Materials Project"]}}, "bader_charges": {"method": "Bader's partition of r²SCAN's density in our DFT code, on VASP's structures and spins, in units of e. They are usually much smaller than formal charges.", "by_the_cell's_charge": {"+2": {"guest": -0.93, "nearest_neighbours": [{"element": "Mg", "count": 1, "mean_charge": 1.76, "in_the_perfect_crystal": 1.75}, {"element": "Al", "count": 3, "mean_charge": 2.6, "in_the_perfect_crystal": 2.59}, {"element": "O", "count": 1, "mean_charge": -0.57, "in_the_perfect_crystal": -1.73}]}, "+1": {"guest": -0.93, "nearest_neighbours": [{"element": "Mg", "count": 1, "mean_charge": 1.76, "in_the_perfect_crystal": 1.75}, {"element": "Al", "count": 3, "mean_charge": 2.59, "in_the_perfect_crystal": 2.59}, {"element": "O", "count": 1, "mean_charge": -0.87, "in_the_perfect_crystal": -1.73}]}, "−1": {"guest": -0.91, "nearest_neighbours": [{"element": "Mg", "count": 2, "mean_charge": 1.75, "in_the_perfect_crystal": 1.75}]}}}, "second_code": {"method": "Our DFT code repeated the stable states in r²SCAN as single points on VASP's structures and spins, with its own PAW files and its own energies of the elements. It then searched each for a lower electronic state, with the spin free and the atoms held. The structures, the band edges, any change in a larger supercell and any hydrogen-like estimate are taken from the first calculation, so those aren't checked.", "levels_above_valence_band": {"(+1/−1)": {"VASP_eV": 2.71, "dft_eV": 2.74, "difference_as_percent_of_the_gap": 0.4}}, "formation_energy_from_the_elements_in_mid_gap": {"VASP_eV": 0.23, "dft_eV": 0.27, "difference_as_percent": 15.0}, "search_by_charge": {"+2": "It found no state more than 0.05 eV lower.", "+1": "It found no state more than 0.05 eV lower.", "−1": "It found no state more than 0.05 eV lower."}}, "g0w0": {"method": "Our DFT code ran G₀W₀ from r²SCAN, without spin–orbit coupling, on the host's own cell, with a k-mesh of 3×3×3, and on the defect's closed shells, with the supercell's 84 sites and one k-point. A closed shell's quasiparticle gives the level with the atoms held, and our own code corrects that for the cell's size, taking its charge as a point. VASP's energy of the relaxation that follows is added where an electron leaves, and subtracted where one arrives. A level that takes several electrons at once is the mean of its steps. These levels weren't converged in the cell's size or checked against measurements, and a d or f level can depend strongly on the functional from which G₀W₀ starts.", "host's_gap_eV": 8.76, "levels": {"(+1/−1)": {"r²SCAN's_level_as_percent_of_HSE06's_gap": 38, "G₀W₀'s_level_above_its_valence_band_eV": 3.24, "as_percent_of_its_gap": 37, "steps": [{"from_charge": 1, "to_charge": 0, "G₀W₀'s_level_with_the_atoms_held_eV": 8.58, "r²SCAN's_relaxation_energy_eV": 4.51, "change_in_a_larger_supercell_eV": -0.01}, {"from_charge": -1, "to_charge": 0, "G₀W₀'s_level_with_the_atoms_held_eV": 1.09, "r²SCAN's_relaxation_energy_eV": 1.32, "change_in_a_larger_supercell_eV": 0.02}]}}}}, "HSE06": {"method": {"name": "HSE06 supercell at one k-point, with the atoms relaxed from where r²SCAN left them after a search in PBEsol, and corrected for its size, with r²SCAN's changes of energy in a larger supercell of 182 atoms", "program": "Our DFT code, after the semilocal runs in VASP 6.6.1, with our own scripts for the search, the relaxations and the size correction", "known_error": "As it's run here, against 9 measured levels of interstitials (all in Si or Ge), this method was 0.13 eV off on average, or 12% of the gap (28% at worst), where guessing mid-gap is 26% off. Any that it didn't find in the gap (2) count as at its edge. That missed our pass mark, since it lacked over a fifth of the levels. It gave no value for 1 more. The tests of the method as it's run here weren't blind: the calculation, and our rules for which values count, were refined after results on those cases had been seen, though nothing was fitted to them."}, "values": {"host_band_gap_eV": 7.18, "stable_charges": [1, -1], "further_charges_may_be_stable": true, "transition_levels": [{"charges": "+1/-1", "above_valence_band_eV": 2.75, "below_conduction_band_eV": 4.43}]}}, "DD-RSH-CAM": {"method": {"name": "DD-RSH-CAM supercell at one k-point, with the atoms relaxed from where r²SCAN left them after a search in PBEsol, and corrected for its size, with r²SCAN's changes of energy in a larger supercell of 182 atoms", "program": "Our DFT code, after the semilocal runs in VASP 6.6.1, with our own scripts for the search, the relaxations and the size correction", "known_error": "As it's run here, against 9 measured levels of interstitials (all in Si or Ge), this method was 0.23 eV off on average, or 20% of the gap (54% at worst), and mostly too high, where guessing mid-gap is 26% off. Any that it didn't find in the gap (2) count as at its edge. That missed our pass mark, since it lacked over a fifth of the levels. It gave no value for 1 more. The tests of the method as it's run here weren't blind: the calculation, and our rules for which values count, were refined after results on those cases had been seen, though nothing was fitted to them."}, "values": {"host_band_gap_eV": 9.23, "stable_charges": [1, -1], "further_charges_may_be_stable": true, "transition_levels": [{"charges": "+1/-1", "above_valence_band_eV": 4.18, "below_conduction_band_eV": 5.05}]}}}, "agreement": "The functionals r²SCAN, HSE06 and DD-RSH-CAM agree that this defect can turn positive (a donor level) or negative (an acceptor level), and that it is stable at a charge of +1 and −1. A level counts here however deep it is, and needn't dope the crystal. Further charges may be stable in each. The one level that can be compared is (+1/−1): r²SCAN, HSE06 and DD-RSH-CAM put it 38%, 38% and 45% of the way up their gaps, and differ by 7% of the gap. These results aren't independent: the hybrids start from r²SCAN's structures and spins, or from each other's, and try no other charge, and r²SCAN takes HSE06's band edges.", "formation_energy_from_the_elements_in_mid_gap": {"about": "The guest comes from its element at 0 K, and any atom that it replaces returns to its own, so no compound limits their chemical potentials. The Fermi level is in the middle of HSE06's gap, and each method has its own lowest charge there. The elements have r²SCAN's structures and magnetic orders in each method, but for weak moments and moves worth under 0.05 eV, and any change that r²SCAN found in a larger supercell is added in each. Unless it's noted otherwise, the r²SCAN and rev-vdW-DF2 values are VASP's, shifted by our DFT code's difference from it on single points in r²SCAN. The HSE06 value comes from the same code and supercells as its levels, with no dispersion forces. The rev-vdW-DF2 value comes from single points in VASP on r²SCAN's structures and spins, at each charge within 0.5 eV of the lowest in r²SCAN. HSE06's and rev-vdW-DF2's formation energies haven't been checked against measurements.", "r²SCAN": {"program": "VASP, shifted towards our DFT code", "charge": -1, "energy_eV": 0.27}, "HSE06": {"program": "our DFT code", "charge": -1, "energy_eV": 0.43, "by_charge_with_fermi_level_at_valence_band_top_eV": {"+1": -1.49, "−1": 4.02}}, "rev-vdW-DF2": {"program": "VASP, shifted towards our DFT code", "charge": -1, "energy_eV": 0.42}, "agreement": {"on_the_sign": "they agree", "spread_eV": 0.16, "spread_as_percent_of_the_mean_size": 43}}, "explaining_quantities": {"about": "These are for the first supercell, and the charges that came out stable, except those whose energy is only an estimate. Each functional relaxes from the last one's structure, and stops once it's predicted to gain under 8 meV more (16 in r²SCAN, after its first step), so distances may be a few hundredths of an Å off its own minimum, or still the last one's. One k-point can split bonds that should be equal, by as much as 6% for a soft centre in a narrow gap, and so a splitting of that size doesn't show a real distortion. A guest's move off its site may be false too. Orbitals are Kohn–Sham ones at the supercell's one k-point, which misses the band edges, and count from that functional's own valence-band top with no correction for the cell's charge, so they aren't transition levels. The nearest atoms needn't all be bonded.", "host_band_edges_on_r²SCAN's_structure_with_the_mean_potentials_aligned": {"r²SCAN": {"valence_band_top_eV": 0.0, "conduction_band_bottom_eV": 6.2}, "HSE06": {"valence_band_top_eV": -0.86, "conduction_band_bottom_eV": 6.32}}, "host_static_permittivity_in_r²SCAN_principal_values": [8.0, 8.0, 8.0], "r²SCAN": {"moments_and_shares": "within VASP's atomic spheres", "by_charge": {"+2": {"is_settled": false, "no_atom_moved_in_this_functional": true, "nearest_atoms_Å": {"Al": [1.98, 2.12, 2.19], "Mg": [1.98], "O": [2.27]}, "largest_move_of_a_host_atom_Å": 2.09, "the_cell's_moment_μB": 1, "moment_on_the_guest_μB": 0.0, "highest_filled_orbital": {"eV": -0.05, "percent_on_the_guest": 0}, "lowest_empty_orbital": {"eV": 0.53, "percent_on_the_guest": 0}}, "+1": {"no_atom_moved_in_this_functional": true, "nearest_atoms_Å": {"Al": [1.93, 2.07, 2.29], "Mg": [1.96], "O": [2.22]}, "largest_move_of_a_host_atom_Å": 1.95, "the_cell's_moment_μB": 0, "highest_filled_orbital": {"eV": 0.31, "percent_on_the_guest": 0}, "lowest_empty_orbital": {"eV": 5.62, "percent_on_the_guest": 2}}, "-1": {"no_atom_moved_in_this_functional": true, "nearest_atoms_Å": {"Mg": [1.77, 1.77], "O": [2.28, 2.28]}, "largest_move_of_a_host_atom_Å": 0.15, "the_cell's_moment_μB": 0, "highest_filled_orbital": {"eV": 0.93, "percent_on_the_guest": 46}, "lowest_empty_orbital": {"eV": 7.06, "percent_on_the_guest": 0}}}}, "HSE06": {"moments_and_shares": "Hirshfeld's and Voronoi's, in our DFT code", "by_charge": {"+2": {"is_settled": false, "nearest_atoms_Å": {"Al": [1.97, 2.14, 2.2], "Mg": [1.99], "O": [2.31]}, "largest_move_of_a_host_atom_Å": 2.12, "the_cell's_moment_μB": 1, "moment_on_the_guest_μB": 0.0, "highest_filled_orbital": {"eV": -0.05, "percent_on_the_guest": 0}, "lowest_empty_orbital": {"eV": 2.36, "percent_on_the_guest": 0}}, "+1": {"nearest_atoms_Å": {"Al": [1.91, 2.08, 2.31], "Mg": [1.97], "O": [2.27]}, "largest_move_of_a_host_atom_Å": 1.98, "the_cell's_moment_μB": 0, "highest_filled_orbital": {"eV": 0.31, "percent_on_the_guest": 0}, "lowest_empty_orbital": {"eV": 7.84, "percent_on_the_guest": 4}}, "-1": {"nearest_atoms_Å": {"Mg": [1.77, 1.77], "O": [2.28, 2.28]}, "largest_move_of_a_host_atom_Å": 0.15, "the_cell's_moment_μB": 0, "highest_filled_orbital": {"eV": 0.72, "percent_on_the_guest": 36}, "lowest_empty_orbital": {"eV": 8.05, "percent_on_the_guest": 0}}}}, "DD-RSH-CAM": {"moments_and_shares": "Hirshfeld's and Voronoi's, in our DFT code", "by_charge": {"+3": {"is_settled": false, "nearest_atoms_Å": {"Al": [1.88, 1.96, 2.01], "O": [2.28]}, "largest_move_of_a_host_atom_Å": 2.13, "the_cell's_moment_μB": 0, "highest_filled_orbital": {"eV": 0.09, "percent_on_the_guest": 0}, "lowest_empty_orbital": {"eV": 8.87, "percent_on_the_guest": 1}}, "+2": {"is_settled": false, "nearest_atoms_Å": {"Al": [1.96, 2.15, 2.2], "Mg": [1.99], "O": [2.31]}, "largest_move_of_a_host_atom_Å": 2.13, "the_cell's_moment_μB": 1, "moment_on_the_guest_μB": 0.0, "highest_filled_orbital": {"eV": -0.07, "percent_on_the_guest": 0}, "lowest_empty_orbital": {"eV": 5.37, "percent_on_the_guest": 0}}, "+1": {"nearest_atoms_Å": {"Al": [1.91, 2.08, 2.32], "Mg": [1.97], "O": [2.29]}, "largest_move_of_a_host_atom_Å": 2.0, "the_cell's_moment_μB": 0, "highest_filled_orbital": {"eV": 0.22, "percent_on_the_guest": 0}, "lowest_empty_orbital": {"eV": 9.99, "percent_on_the_guest": 2}}, "-1": {"nearest_atoms_Å": {"Mg": [1.75, 1.75], "O": [2.29, 2.29]}, "largest_move_of_a_host_atom_Å": 0.15, "the_cell's_moment_μB": 0, "highest_filled_orbital": {"eV": 0.43, "percent_on_the_guest": 24}, "lowest_empty_orbital": {"eV": 10.16, "percent_on_the_guest": 0}}}}}, "structure": {"host": {"relaxed_in": "r²SCAN", "relaxed_by": "our DFT code", "origin_choice": 2, "cell": {"a": 8.085}, "sites": [["Mg", "8a", 0.125, 0.125, 0.125], ["Al", "16d", 0.5, 0.5, 0.5], ["O", "32e", 0.2636, 0.2636, 0.2636]], "starting_structure": "a measured one from the Crystallography Open Database"}, "defect_in_r²SCAN": {"supercell_vectors_Å": [[-8.085, -4.042, 4.042], [-4.042, 4.042, 8.085], [-4.042, 8.085, -4.042]], "the_16_nearest_atoms_from_the_guest_by_charge_Å": {"+2, not settled": [["Al", 1.98, -0.05, 0.03], ["Mg", -1.3, -1.13, -0.97], ["Al", -0.17, 2.12, 0.04], ["Al", -0.04, -0.06, 2.19], ["O", -1.77, 0.06, 1.43], ["O", 1.71, 1.82, 0.15], ["O", 1.74, 0.03, 1.92], ["O", -0.07, 1.81, 1.91], ["O", 1.94, -0.18, -1.85], ["O", 1.93, -1.94, -0.02], ["O", -0.29, 2.09, -1.83], ["O", -0.38, -1.92, 2.16], ["O", -2.07, 2.13, -0.07], ["O", -0.09, -2.19, -2.03], ["O", -2.33, 0.06, -2.05], ["Mg", 0.82, 0.95, -2.96]], "+1": [["Al", 1.92, -0.11, 0.11], ["Mg", -1.36, -1.17, -0.8], ["Al", -0.21, 2.05, 0.14], ["O", -1.71, 0.0, 1.41], ["Al", -0.11, -0.12, 2.28], ["O", 1.68, 1.77, 0.23], ["O", 1.9, -0.27, -1.77], ["O", 1.68, -0.05, 2.0], ["O", -0.07, 1.78, 2.01], ["O", -0.33, 2.03, -1.75], ["O", 1.88, -2.01, 0.07], ["O", -0.15, -2.25, -1.93], ["O", -2.12, 2.09, 0.01], ["O", -2.36, -0.01, -1.95], ["O", -0.4, -2.01, 2.29], ["Mg", 0.78, 0.88, -2.86]], "-1": [["Mg", 1.03, 1.01, 1.03], ["Mg", -1.02, -1.03, -1.02], ["O", -0.09, 2.27, -0.08], ["O", -2.27, 0.09, 0.11], ["O", 0.11, 0.09, -2.27], ["O", -0.1, -0.1, 2.28], ["O", 2.28, -0.1, -0.1], ["O", 0.1, -2.28, 0.1], ["Al", 0.01, 2.0, -2.0], ["Al", -2.0, 2.0, 0.01], ["Al", 0.0, -2.01, 2.01], ["Al", 2.01, -2.01, 0.0], ["Al", -2.01, -0.01, 2.02], ["Al", 2.02, -0.01, -2.01], ["O", -1.89, 2.11, -1.89], ["O", 1.91, 1.9, -2.12]]}}}, "notes": {"on all the methods": ["Charges from +3 to −1 were calculated, in a supercell of 84 atoms whose images lie 9.9 Å apart. There, at one mean-value k-point, away from Γ, VASP relaxed 82 defect structures with PBEsol, and then, with r²SCAN, the best at each charge that the defect held. A relaxation stops, often at its first step in the second functional, once it is predicted to gain under 4 meV more in the first or 8 meV in the second (16 after its first step), and that gain is counted. One that runs out of steps may have up to 50 meV left. The size correction (after Kumagai and Oba) uses a static permittivity of 8.0. Of the structures in PBEsol, 48 began from random places, at charges of +2, +1, 0 and −1, and four of these came to no usable end. Where PBEsol left other forms near the best there, the lowest few were relaxed in r²SCAN too. Last, twelve in PBEsol began from the best structure of a nearby charge. That stage found no clearly lower state that is counted.", "Only its likeliest places and some random ones were calculated, so a lower one may have been missed.", "A guest that takes a host atom's site, and leaves that atom between the others, can count as this defect too, but the search often misses such forms. The values aren't compared with those of the two as separate defects, which may cost less.", "Only the nearest neighbours are listed, so longer bonds may be left out.", "Every value leaves out spin–orbit coupling, which in r²SCAN hardly changes the host's gap.", "The host was relaxed with its symmetry kept. On a coarser k-mesh that both codes took, VASP's gap with the supercell's PAW files differs from our DFT code's in HSE06 by −0.018 eV (−0.3%), and in DD-RSH-CAM by −0.079 eV (−0.9%). The conduction-band bottom is set by our DFT code's gap, so depths below it from VASP's cells would change by as much against VASP's own.", "DD-RSH-CAM's share of exact exchange comes from the electronic permittivity in r²SCAN, and wasn't made self-consistent. Fitted to the screening in the random-phase approximation on r²SCAN's bands, its inverse range is 1.50 Å⁻¹.", "The search can still miss a lower structure. In 91 settled defects of a random sample, twelve further random starting structures at each charge that they held lowered the least energy at some Fermi level by over 0.1 eV in 11, in r²SCAN's first supercell. The median of those falls was 0.4 eV (17% of the gap), and the largest 1.9 eV. Counting unstable charges too, 27 of 424 states fell by over 0.1 eV. This record's values include no such further random structures.", "To scale any error here, 0.1 eV is 1.4% of this crystal's gap in HSE06. The tests and other runs of ours that the methods' notes cite mostly used earlier builds of the programs."], "on r²SCAN": ["Aligned by the mean electrostatic potential, HSE06's valence-band top lies 0.86 eV below r²SCAN's, and its conduction-band bottom 0.11 eV above r²SCAN's, whose gap is 6.20 eV with the supercell's settings. Unless it is said below, a deep level stays put while those edges move, so its depth changes by that edge's shift.", "With r²SCAN, VASP also relaxed the states that are stable or nearly so in a larger supercell, of 182 atoms whose images lie 12.8 Å apart, and corrected them likewise. That changed their energies by −0.06 eV at +2, −0.02 eV at +1, −0.04 eV at 0 and −0.02 eV at −1. The results include those changes, while the structures and the relaxation that follows a capture are the first cell's. Any other charge takes the change of the nearest one that was repeated. Counting from the valence-band top, the first cell alone gave (+2/+1) at 0.61 eV; (+1/−1) at 2.71 eV. Not all of that is settled.", "The level (+1/−1) takes more than one electron at once (negative U), and there the charge 0 lies 0.23 eV higher.", "At a charge of −1, it has 2 Mg at 1.77 Å. At a charge of +1, it has 3 Al at 1.93 to 2.29 Å, 1 Mg at 1.96 Å and 1 O at 2.22 Å, and one O atom has moved 1.9 Å away from it, and two O have formed a bond of 1.47 Å. At a charge of +2, with one unpaired electron and 70% of the atoms' spin on two O, it has 1 Mg at 1.98 Å, 3 Al at 1.98 to 2.19 Å and 1 O at 2.27 Å, and one O atom has moved 2.1 Å away from it, and two O have formed a bond of 1.38 Å.", "At a charge of +3 it or the atoms near it can rearrange, but the best such structure that was found misses being stable by 0.69 eV where it comes nearest: it has 3 Al at 1.89 to 2.00 Å and 1 O at 2.22 Å, and one O atom has moved 2.1 Å away from it, and two O have formed a bond of 1.49 Å.", "From its element at 0 K, whatever else that would form, it costs 3.19 eV less.", "At a charge of 0 the defect can capture an electron from the conduction-band bottom, which frees 4.70 eV. Its luminescence isn't settled, since in one parabola the forces would account for under half of the relaxation within the cell (as where a bond forms or breaks, or more rarely where one k-point sets the two states' unlike orientations apart in energy). The atoms then move, by 7.0 amu^½ Å in mass-weighted distance. Any error in HSE06's gap passes into these energies. This capture is at the level (0/−1), 2.48 eV above the valence-band top and 4.70 eV below the conduction-band bottom. That isn't among the levels above, since the state at a charge of 0 misses being stable by 0.23 eV where it comes nearest. In that state, with one unpaired electron and 61% of the atoms' spin on one O, it has 1 Al at 1.84 Å, 2 Mg at 1.92 to 2.26 Å and 2 O at 1.96 to 2.16 Å, and one O atom has moved 1.0 Å away from it.", "At a charge of +2 the last hole lies on the host, is repelled by the defect, and is bound by less than the valence-band top moves from r²SCAN to HSE06, so that charge isn't counted. Whether a charge more positive than +1 is stable isn't known, since that turns on an energy that this method can't give.", "These numbers aren't settled, and are only for information. With the Fermi level at the valence-band top, the formation energy came out at 1.67 eV at a charge of +3 and 0.98 eV at +2. Counted from the valence-band top, the runs put the level (+2/+1) at 0.65 eV.", "F₂ and O₂ are taken as no richer than at 1000 K and 1 bar, and all else is at 0 K. With the Fermi level less than 0.13 eV below the conduction-band bottom its energy is below zero, so it would form until it had pushed the Fermi level back.", "HSE06 often makes so wide a gap too narrow, by a few tenths of an eV or, in the widest, by over 2 eV, so levels may lie further from one edge or both than is given, and one just inside the true gap may be missed. The edges' error also passes into the formation energies of charged states, and of those with a shallow or localised carrier.", "The chemical potentials rest on energies at 0 K in r²SCAN, by our DFT code, of the elements, the host and any competing phases, each relaxed within its symmetry and searched for lower magnetic states in small cells. Those phases were picked from lists of known and predicted crystals by earlier calculations and learned potentials' estimates, so one may have been missed. Unmeasured cells that seem to be only the host with a little of the guest weren't counted.", "Between the charges +2 and +1 this F's Bader charge changes by only 0.01 e, so the carriers that make that difference probably lie mostly on the host's atoms.", "Between the charges +1 and −1 this F's Bader charge changes by only 0.02 e, so the carriers that make that difference probably lie mostly on the host's atoms.", "At a charge of +2 and +1 it has in effect taken one O's site in the first supercell, so the atom without a site is the host's."], "on HSE06": ["Our DFT code then relaxed the perfect cell and five of the defect's structures in HSE06, on the same lattice. The perfect cell's atoms hardly moved. The valence-band top and the gap of 7.18 eV are HSE06's by our DFT code for the crystal's own cell, whose atoms were relaxed likewise, but on a k-mesh and with its symmetry kept. That hardly changed the gap.", "A charge of +2 isn't counted, since in r²SCAN the last carrier at +2 lies on the host, and is repelled by the defect.", "At each structure's end our DFT code searched for a lower electronic state, with the net spin free. The atoms were held in that search, so it can miss a state that is lower only once they have moved. For the states that count it found none more than 0.03 eV lower.", "With r²SCAN, VASP also relaxed the states that are stable or nearly so in a larger supercell, of 182 atoms whose images lie 12.8 Å apart, and corrected them likewise. That changed their energies by −0.06 eV at +2, −0.02 eV at +1, −0.04 eV at 0 and −0.02 eV at −1. HSE06 wasn't run in that cell, and its energies at those charges are given the same changes. Any other charge takes the change of the nearest one that was repeated.", "As the Fermi level rises through the gap, the defect's charge seems to go from +2 to +1, then −1. (+2/+1) isn't settled, and came out 0.57 eV above the valence-band top and 6.61 eV below the conduction-band bottom. (+1/−1) lies 2.75 eV above the valence-band top and 4.43 eV below the conduction-band bottom. It takes more than one electron at once (negative U), and there the charge 0 lies 0.45 eV higher.", "Counting from the valence-band top, the study from r²SCAN's energies, in the same gap, has (+2/+1) at 0.65 eV; (+1/−1) at 2.71 eV. Not all of that study's levels are settled.", "At a charge of −1, it has 2 Mg at 1.77 Å. At a charge of +1, it has 3 Al at 1.91 to 2.31 Å, 1 Mg at 1.97 Å and 1 O at 2.27 Å, and one O atom has moved 2.0 Å away from it, and two O have formed a bond of 1.43 Å. At a charge of +2, with one unpaired electron and 84% of the atoms' spin on two O, it has 3 Al at 1.97 to 2.20 Å, 1 Mg at 1.99 Å and 1 O at 2.31 Å, and one O atom has moved 2.1 Å away from it, and two O have formed a bond of 1.31 Å.", "At a charge of +3 it can rearrange, but the best such structure that was found misses being stable by 0.60 eV where it comes nearest: it has 3 Al at 1.89 to 2.02 Å and 1 O at 2.24 Å, and one O atom has moved 2.1 Å away from it, and two O have formed a bond of 1.44 Å.", "The defect's own relaxation in HSE06 gained 0.09 eV at +3, 0.15 eV at +2, 0.04 eV at +1, 0.01 eV at 0 and 0.01 eV at −1.", "The following capture's numbers are only for information, and aren't settled, since one of its two states isn't counted as stable. At a charge of 0 the defect can capture an electron from the conduction-band bottom, which frees 4.88 eV. Its luminescence isn't settled, since in one parabola the forces would account for under half of the relaxation within the cell (as where a bond forms or breaks, or more rarely where one k-point sets the two states' unlike orientations apart in energy), so these numbers are only for information. The atoms then move, by 7.0 amu^½ Å in mass-weighted distance, and give 2.39 eV to phonons, so the emission peaks at 2.49 eV. Of that relaxation, 0.42 eV is the correction for the cell's size, mostly for the ions' polarisation beyond it. The motion and its forces are only those within the cell. Any error in HSE06's gap passes into these energies. So this capture's relaxation probably includes a step from one well to another, which one pair of parabolas doesn't describe, and no phonon energy, Huang–Rhys factor, barrier or width is given. This capture is at the level (0/−1), 2.30 eV above the valence-band top and 4.88 eV below the conduction-band bottom. That isn't among the levels above, since the state at a charge of 0 misses being stable by 0.45 eV where it comes nearest. In that state, with one unpaired electron and 64% of the atoms' spin on one O, it has 1 Al at 1.84 Å, 2 Mg at 1.93 to 2.27 Å and 2 O at 1.94 to 2.17 Å, and one O atom has moved 1.0 Å away from it.", "HSE06 often makes so wide a gap too narrow, by a few tenths of an eV or, in the widest, by over 2 eV, so levels may lie further from one edge or both than is given, and one just inside the true gap may be missed.", "The search can miss holes that are trapped on separate anions, and the hybrid was given a further start for them only where its notes say so, on one choice of atoms. So a state with several holes may lie lower than any here, by some tenths of an eV or more, which would move or add levels on the valence band's side.", "At a charge of +2 and +1 it has in effect taken one O's site in the first supercell, so the atom without a site is the host's."], "on DD-RSH-CAM": ["Our DFT code then relaxed the perfect cell and five of the defect's structures in DD-RSH-CAM, on the same lattice. The perfect cell's atoms moved by up to 0.01 Å, which gained 0.05 eV, and the defect's structures were given the same moves beforehand. The valence-band top and the gap of 9.24 eV are DD-RSH-CAM's by our DFT code for the crystal's own cell, whose atoms were relaxed likewise, but on a k-mesh and with its symmetry kept. That narrowed the gap by 0.02 eV. DD-RSH-CAM's share of exact exchange falls from 100% at short range to 34% at long range, which is the inverse of the crystal's electronic permittivity, and is half way between at 0.3 Å.", "A charge of +3 or +2 isn't counted, since in r²SCAN the last carrier at +2 lies on the host, and is repelled by the defect.", "At each structure's end our DFT code searched for a lower electronic state, with the net spin free. The atoms were held in that search, so it can miss a state that is lower only once they have moved. For the states that count it found none more than 0.03 eV lower.", "With r²SCAN, VASP also relaxed the states that are stable or nearly so in a larger supercell, of 182 atoms whose images lie 12.8 Å apart, and corrected them likewise. That changed their energies by −0.06 eV at +2, −0.02 eV at +1, −0.04 eV at 0 and −0.02 eV at −1. DD-RSH-CAM wasn't run in that cell, and its energies at those charges are given the same changes. Any other charge takes the change of the nearest one that was repeated.", "As the Fermi level rises through the gap, the defect's charge seems to go from +3 to +2, then +1, then −1. (+3/+2) isn't settled, and came out 0.69 eV above the valence-band top and 8.54 eV below the conduction-band bottom. (+2/+1) isn't settled, and came out 2.00 eV above the valence-band top and 7.24 eV below the conduction-band bottom. (+1/−1) lies 4.18 eV above the valence-band top and 5.05 eV below the conduction-band bottom. It takes more than one electron at once (negative U), and there the charge 0 lies 0.42 eV higher.", "Counting from the valence-band top, the study from r²SCAN's energies, in HSE06's gap of 7.2 eV, has (+2/+1) at 0.65 eV; (+1/−1) at 2.71 eV. That puts (+2/+1) 6.53 eV and (+1/−1) 4.47 eV below HSE06's conduction-band bottom. Not all of that study's levels are settled.", "At a charge of −1, it has 2 Mg at 1.75 Å. At a charge of +1, it has 3 Al at 1.91 to 2.32 Å, 1 Mg at 1.97 Å and 1 O at 2.29 Å, and one O atom has moved 2.0 Å away from it, and two O have formed a bond of 1.40 Å. At a charge of +2, with one unpaired electron and 90% of the atoms' spin on two O, it has 3 Al at 1.96 to 2.20 Å, 1 Mg at 1.99 Å and 1 O at 2.31 Å, and one O atom has moved 2.1 Å away from it, and two O have formed a bond of 1.29 Å. At a charge of +3, it has 3 Al at 1.88 to 2.01 Å and 1 O at 2.28 Å, and one O atom has moved 2.1 Å away from it, and two O have formed a bond of 1.41 Å.", "The defect's own relaxation in DD-RSH-CAM gained 0.33 eV at +3, 0.35 eV at +2, 0.10 eV at +1, 0.05 eV at 0 and 0.02 eV at −1.", "The following capture's numbers are only for information, and aren't settled, since one of its two states isn't counted as stable. At a charge of 0 the defect can capture an electron from the conduction-band bottom, which frees 5.47 eV. Its luminescence isn't settled, since in one parabola the forces would account for under half of the relaxation within the cell (as where a bond forms or breaks, or more rarely where one k-point sets the two states' unlike orientations apart in energy), so these numbers are only for information. The atoms then move, by 7.0 amu^½ Å in mass-weighted distance, and give 2.72 eV to phonons, so the emission peaks at 2.75 eV. Of that relaxation, 0.45 eV is the correction for the cell's size, mostly for the ions' polarisation beyond it. The motion and its forces are only those within the cell. Any error in DD-RSH-CAM's gap passes into these energies. So this capture's relaxation probably includes a step from one well to another, which one pair of parabolas doesn't describe, and no phonon energy, Huang–Rhys factor, barrier or width is given. This capture is at the level (0/−1), 3.76 eV above the valence-band top and 5.47 eV below the conduction-band bottom. That isn't among the levels above, since the state at a charge of 0 misses being stable by 0.42 eV where it comes nearest. In that state, with one unpaired electron and 73% of the atoms' spin on one O, it has 1 Al at 1.81 Å, 2 Mg at 1.92 to 2.28 Å and 2 O at 1.92 to 2.17 Å, and one O atom has moved 0.9 Å away from it.", "In our tests on oxides of Zn, Cd or main-group metals, DD-RSH-CAM's gap was usually wider than the measured one, in nine of them by 0.7 eV on average. So this gap may be too wide, and levels may lie nearer one edge or both than is given.", "The search can miss holes that are trapped on separate anions, and the hybrid was given a further start for them only where its notes say so, on one choice of atoms. So a state with several holes may lie lower than any here, by some tenths of an eV or more, which would move or add levels on the valence band's side.", "At a charge of +3, +2 and +1 it has in effect taken one O's site in the first supercell, so the atom without a site is the host's."]}, "run_times": ["HSE06 single point, with a search for lower states, in our DFT code, 2 runs (84 to 85 atoms): 110 to 163 s each on 8 vCPUs (AMD EPYC, Intel Xeon).", "HSE06 relaxation, with a search for lower states, in our DFT code, 7 runs (84 to 85 atoms): 75 to 610 s each on 8 vCPUs (AMD EPYC, Intel Xeon).", "HSE06 band edges of the host in our DFT code (14 atoms): 12 s on 16 vCPUs (AMD EPYC).", "HSE06 relaxation of the host's own cell in our DFT code (14 atoms): 20 s on 8 vCPUs (AMD EPYC).", "HSE06 band edges of the host in our DFT code (14 atoms): 80 s on 8 vCPUs (Intel Xeon).", "DD-RSH-CAM single point, with a search for lower states, in our DFT code, 2 runs (84 to 85 atoms): 127 to 335 s each on 8 vCPUs (AMD EPYC).", "DD-RSH-CAM relaxation, with a search for lower states, in our DFT code, 7 runs (84 to 85 atoms): 305 to 3,080 s each on 8 vCPUs (AMD EPYC, Intel Xeon).", "DD-RSH-CAM band edges of the host in our DFT code (14 atoms): 18 s on 16 vCPUs (AMD EPYC).", "DD-RSH-CAM relaxation of the host's own cell in our DFT code (14 atoms): 108 s on 8 vCPUs (Intel Xeon).", "DD-RSH-CAM band edges of the host in our DFT code (14 atoms): 52 s on 8 vCPUs (AMD EPYC).", "HSE06 single point of a reference in our DFT code (2 atoms): 5 s on 8 vCPUs (AMD EPYC).", "r²SCAN single point, with a search for lower states, in our DFT code, 4 runs (84 to 85 atoms): 33 to 59 s each on 8 vCPUs (AMD EPYC).", "r²SCAN single point of a reference in our DFT code (2 atoms): 5 s on 8 vCPUs (AMD EPYC).", "G₀W₀ of the host in our DFT code (14 atoms): 21 s on 16 vCPUs (Intel Xeon).", "G₀W₀ of a doped supercell in our DFT code, 2 runs (85 atoms): 83 to 206 s each on 16 vCPUs (Intel Xeon)."]}